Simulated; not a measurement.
{"formula": "Sr(OH)Cl", "space_group": "P6_3mc", "property": "large polarons", "method": {"name": "r²SCAN, by Fröhlich's model and Feynman's solution of it, from the band masses, the Born charges and the vibrations at Γ", "program": "dft", "known_error": "In our tests on six simple semiconductors and halides, the electrons' coupling lay within 20% of the value that follows from measurements in five (listed by Devreese, arXiv:cond-mat/0004497) and was half of it in CuCl (whose measured phonon we took from memory), and holes, edges of d or f bands and compounds of Pb, Bi or Po weren't tested."}, "notes": ["Masses are in electron masses, at the polar phonons' energy from each band edge, and α is the Fröhlich coupling. The model leaves out short-range forces, which can trap a carrier whatever its α.", "Here k is in the reciprocal vectors of the cell that is given.", "The remaining notes are on the crystal's structure and ground state.", "The gap in r²SCAN is typically 20 to 30% too narrow, by our tests."], "structure": {"cell": {"a": 4.152, "c": 9.944}, "sites": [["Sr", "2b", "1/3", "2/3", 0], ["O", "2a", 0, 0, 0.066], ["H", "2a", 0, 0, 0.1631], ["Cl", "2b", "1/3", "2/3", 0.3124]], "relaxed_in": "r²SCAN", "starting_structure": "a calculated one from the Materials Project"}, "values": {"electron_frohlich_coupling": 2.77, "electron_polaron_binding_meV": 111, "electron_polaron_mass_m_e": 0.74, "hole_frohlich_coupling": null, "hole_polaron_binding_meV": null, "hole_polaron_mass_m_e": null, "mean_longitudinal_polar_phonon_meV": 38}, "ground_state": {"method": "r²SCAN", "program": "dft", "energy_above_hull_meV_per_atom": 0, "magnetic_order": "none"}, "notes_on_the_results": {"notes": ["ε∞ is 2.63 and ε₀ is 6.31, and 1/ε∞ − 1/ε₀, as a mean over directions, is 0.220. The longitudinal polar modes that screen most lie between 19 and 81 meV. One mean stands for them only roughly.", "Electrons, at Γ: the conductivity mass is 0.42, and α uses ⟨√m⟩² = 0.42. Summed over the polar modes, α is 2.77, and with a mean phonon of 38 meV the length √(ħ/2mω) is 15.3 Å. The polaron is bound by 111 meV, and its mass is 0.74.", "Holes, at H: the conductivity mass is 11, and α uses ⟨√m⟩² = 11, over 2 bands. Summed over the polar modes, α is 14.31, and with a mean phonon of 38 meV the length √(ħ/2mω) is 3.0 Å. The polaron is bound by 941 meV, and its mass is 11000. The bands' mixing, which is left out, would make the polaron heavier. By direction and band, the masses run from about 4.7 to 29 or more, so one mass stands for them only roughly. The polaron's binding and mass are unsure, since so strongly coupled a carrier may well trap itself and hop, which a large polaron's model doesn't describe. None of these numbers for the holes counts as a value, since in r²SCAN another valley at a point near k = (0.29, 0, 0), or a flat stretch of the band, lies within 0.05 eV of their edge, and the model leaves that out."]}, "run_times": {"this_property": ["r²SCAN DFPT Γ-point phonons, permittivity and Born charges with their ground state (8 atoms, 108 k-points, further k-points of its own for the field's response): 11 s on 16 vCPUs (AMD EPYC).", "r²SCAN single point with band energies, 5 runs (8 atoms, 108 k-points): from 6 s (bands at 1 k-point) to 13 s (bands at 57 k-points) on 4 vCPUs (AMD EPYC), summing to 44 s.", "Together these used 5.9 vCPU-minutes."]}}